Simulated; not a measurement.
{"formula": "Mg3MnCl8", "space_group": "R-3m", "property": "magnetic ordering temperature, exchange couplings and magnons", "method": {"name": "r²SCAN+U+rVV10 (U = 1.7 eV on Mn) fit to collinear orders' energies, with a classical Monte Carlo", "program": "The DFT code and UppASD 6.0.2", "known_error": "On oxides and fluorides with a U it was mostly too low, and came within a quarter of the measured ordering temperature for 7 of 9 in our first test but only 1 of 11 in a second, where it gave 0.1 to 2 times the measured one, and it was far too high for a ferromagnetic iodide."}, "notes": ["These values belong to the calculated collinear order, which may well not be the real one, and another order would have others.", "The couplings are from the energies of collinear orders, with the relaxed crystal held. 6 runs were made, in cells of up to 24 atoms. The k-meshes have 24 points.", "The model leaves out anisotropy, which can hold a collinear order against a small gain.", "The Curie–Weiss temperature is much rougher than an ordering temperature, and can have the wrong sign where couplings compete.", "A coupling's neighbours are the number of such pairs that an atom of its first site has, on average.", "With the same couplings, quantum spins S would have mean-field and Curie–Weiss temperatures (S + 1)/S times as large as these classical ones.", "With a U the couplings and magnons may still be too strong. Classical spins order too low, which can hide that in the temperature.", "The remaining notes are on the crystal's structure and ground state.", "In our tests on five chlorides and bromides, the gap in r²SCAN with a U was up to 1.5 eV too narrow.", "r²SCAN+U+rVV10 can choose the wrong magnetic order, or give one to a crystal that really has none."], "caution": "Some of these results are doubtful; see the notes after them.", "values": {"neel_temperature_K": null, "mean_field_temperature_K": null, "curie_weiss_temperature_K": -6.6, "model_keeps_the_order": false, "magnon_bandwidth_meV": null, "mean_spins_with_what_they_induce_μB": {"Mn": 5.0}, "chief_couplings": [{"pair": "Mn–Mn", "distance_Å": 7.19, "neighbours": 6, "spins": "67% opposed", "J_meV": -0.07}, {"pair": "Mn–Mn", "distance_Å": 7.28, "neighbours": 6, "spins": "67% opposed", "J_meV": -0.21}]}, "structure": {"cell": {"a": 7.281, "c": 17.5}, "sites": [["Mg", "9d", 0.5, 0, 0.5], ["Mn", "3b", 0, 0, 0.5], ["Cl", "6c", 0, 0, 0.2448], ["Cl", "18h", 0.1645, 0.8355, 0.088]], "relaxed_in": "r²SCAN+U+rVV10 (U = 1.7 eV on Mn)", "starting_structure": "a calculated one from the Alexandria database"}, "ground_state": {"method": "r²SCAN+U+rVV10", "program": "dft", "energy_above_hull_meV_per_atom": 1, "magnetic_order": "antiferromagnetic"}, "notes_on_the_results": {"notes": ["They are fitted to E = −Σ J e·e over pairs of unit vectors, so a positive J favours parallel spins. There are 2 couplings, out to 7.3 Å, which take in those of longer bonds. The fit misses the energies by 0.00 meV per spin, where those energies span 1.1 meV per spin.", "All of one atom's couplings add up to: Mn +0.57 meV. In such a sum each counts as positive where it favours this order. In the model, parallel spins lie 1.1 meV per spin above this order, with the structure held.", "Cooled in UppASD, the model ends in a spiral or canted state, 0.04 meV per spin below this order. That gain is 13.1% of the cooled state's energy. In that state the Mn–Mn pairs at 7.28 Å that are parallel in this order have a mean cosine of 0.00, and the Mn–Mn pairs at 7.28 Å that are opposed in this order have a mean cosine of −0.71.", "In a classical Monte Carlo (UppASD) the cooled state orders at 0.83 K, against 2.5 K in mean field. Since that state isn't the collinear order that was calculated, neither of its temperatures is given as a value. In one direction the order has next to no stiffness, so the Monte Carlo's figure depends much on the shape of the sample that was simulated, and isn't given as a value.", "The remaining notes are on the crystal's structure and ground state.", "The crystal's relaxation began in space group C2/m with 12 atoms in the primitive cell, and ended within 0.03 Å of the higher symmetry of space group R-3m.", "The spins lie 7.2 Å or more apart and hardly couple, so they would be paramagnetic at all but the lowest temperatures."]}, "run_times": {"this_property": ["r²SCAN+U+rVV10 single point, 6 runs (24 atoms, 24 k-points, spin-polarised): 6 to 62 s each on 16 vCPUs, summing to 2.0 min.", "UppASD, classical Heisenberg Monte Carlo temperature scan with the model's ground state (2 spins and 12 couplings per cell, supercells of some thousands of spins): 27 s on 16 vCPUs (AMD EPYC).", "Together these used 39 vCPU-minutes."]}}